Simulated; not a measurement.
{"formula": "NdGaO3", "space_group": "Pnma", "property": "the optical frequencies, with the atoms that move in each", "method": {"name": "lattice dynamics at Γ, starting from the crystal as relaxed in revTPSS", "program": "VASP 6.6.1", "run_in": "revTPSS", "as_run": ["VASP calculated the vibrations at Γ from displacements in revTPSS, for the relaxed crystal."], "in_general": "The harmonic frequencies at the zone centre of the primitive cell are calculated in the ground state's own method and magnetic order, for a metal or an insulator. They leave out the longitudinal shift, anharmonicity and the rest of the zone, so they can't show that a crystal is stable. Against 15 or more crystals' measurements, r²SCAN's and HSE06's highest frequency was typically 2 or 3% off, more if soft. Our DFT code gives the force constants, or VASP the forces on displaced atoms, from which our own scripts take them. The scripts impose the crystal's symmetry and the acoustic sum rule, and find the modes.", "caveats": ["Our PAW files hold the 4f electrons of Nd in the core, as those of a trivalent ion, so its 4f moments and levels are left out unless a method treats that shell by name."]}, "notes": ["VASP calculated the vibrations at Γ from displacements in revTPSS, for the relaxed crystal."], "structure": {"cell": {"a": 5.54, "b": 7.747, "c": 5.442}, "sites": [["Nd", "4c", 0.0469, 0.25, 0.4882], ["Ga", "4a", 0, 0, 0], ["O", "4c", 0.482, 0.25, 0.5821], ["O", "8d", 0.2099, 0.5442, 0.7106]], "relaxed_in": "revTPSS", "starting_structure": "a measured one from the Crystallography Open Database"}, "values": {"lowest_optical_vibration_at_Γ_in_cm⁻¹": 92, "highest_vibration_at_Γ_without_the_longitudinal_shift_in_cm⁻¹": 678}, "notes_on_the_results": {"notes": ["Optical vibrations at Γ in cm⁻¹, each with the element that has the largest share of its kinetic energy: 92 (87% Nd), 96 (92% Nd), 108 (98% Nd), 118 (79% Nd), 118 (78% Nd), 143 (99% Nd), 146 (90% Nd), 153 (100% Nd), 159 (80% Ga), 163 (74% Ga), 165 (92% Nd), 171 (42% Nd), 175 (47% Ga), 176 (41% Ga), 187 (95% Ga), 203 (100% O), 227 (86% O), 233 (100% O), 238 (69% Ga), 252 (68% Ga), 259 (68% O), 265 (52% Ga), 273 (63% O), 278 (71% O), 287 (77% Ga), 288 (100% O), 290 (75% Ga), 290 (58% Ga), 299 (69% Ga), 310 (61% O), 321 (99% O), 338 (97% O), 340 (70% O), 346 (84% O), 349 (95% O), 355 (98% O), 357 (88% O), 374 (85% O), 407 (100% O), 407 (100% O), 410 (100% O), 418 (89% O), 435 (99% O), 445 (96% O), 446 (100% O), 456 (100% O), 501 (100% O), 513 (87% O), 547 (95% O), 549 (96% O), 558 (96% O), 568 (96% O), 573 (97% O), 588 (97% O), 613 (98% O), 653 (100% O), 678 (100% O). In a polar crystal these are the transverse frequencies.", "Each element's frequency in cm⁻¹, if one of its atoms moved in every primitive cell, all in step, with the other atoms held, as a root mean square over sites and directions: Nd 148, Ga 254 and O 424. The root mean square of all the frequencies at Γ, with the three acoustic ones as zero, is 354 cm⁻¹."]}, "run_times": {"this_calculation": ["VASP, revTPSS forces in one displaced cell for Γ phonons, 20 runs (20 atoms, 36 k-points): 90 s to 2.9 min each on 16 vCPUs, summing to 48 min."]}}